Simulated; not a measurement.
{"formula": "Cr2GaC", "space_group": "P6_3/mmc", "property": "optical response and colour of a metal", "method": {"name": "r²SCAN", "program": "dft", "known_error": "In our tests on 21 metals, its reflectance near 633 nm missed the measured one by 4 percentage points in the median, but by 19 to 28 in copper, TiN and AuAl₂, and in an earlier test by 38 in VN."}, "notes": ["The spectrum is that of independent particles, without local fields or spin–orbit coupling. The free electrons' damping isn't calculated, but taken as 0.1 eV. The transitions between bands are smeared by 0.1 eV, and their lifetimes, which would smooth peaks and dips, are left out.", "A reflectance is a flat surface's at normal incidence, and the colour is that of its mirror reflection in daylight. They and ε are means over polarisations. The film is free-standing and has that mean ε, and the sunlight is AM1.5G. The sphere is far smaller than the wavelength, and a value for a range is a mean over photon energy. The dip is the lowest clear local minimum from 390 to 750 nm, and its place is only rough.", "These are the figures of the magnetic order that is given, and can change much with that order. The plasma energy and colour can be far off if the moments are false.", "The lowest plasmon is taken as the first energy at which ε₁ rises through zero with an ε₂ under 2, or under 5 if that zero is sharp. The strongest peak of energy loss can lie far higher. Over 8 eV ε₁ often grazes zero, so the plasmon can be many eV wide, and another zero could have counted. Its energy hasn't been tested against measurement.", "The remaining notes are on the crystal's structure and ground state.", "r²SCAN can give a metal moments that are too large, or that the real one lacks, and can choose the wrong order."], "values": {"unscreened_plasma_energy_of_free_electrons_eV": 2.4, "least_unscreened_plasma_energy_over_polarisations_eV": 1.27, "polarisation_of_plasmon_and_onset": "across c", "lowest_plasmon_eV": 13.54, "interband_onset_eV": null, "reflectance_percent": {"450 nm": 43, "550 nm": 52, "633 nm": 52, "650 nm": 52}, "permittivity_at_633_nm": {"ε1": 6.4, "ε2": 22}, "dip_in_reflectance": {"wavelength_nm": 460, "reflectance_percent": 43}, "interband_ε2": {"0.5 eV": 25, "0.75 eV": 33, "1 eV": 44, "1.25 eV": 35, "1.5 eV": 22, "2 eV": 21, "3 eV": 14, "5 eV": 14}, "colour_CIELAB": {"L*": 77, "a*": -5, "b*": 8, "C*": 9}, "sunlight_absorbed_by_an_opaque_piece_percent": 47, "daylight_through_a_10_nm_film_percent": 21, "width_of_hyperbolic_range_eV": 0.0, "absorption_of_a_small_sphere_in_water_um2_per_um3": {"400 to 700 nm": 13, "700 to 1350 nm": 4.6}, "mean_interband_ε2_from_800_to_2500_nm": 34}, "structure": {"cell": {"a": 2.963, "c": 12.474}, "sites": [["Cr", "4f", "1/3", "2/3", 0.5834], ["Ga", "2c", "1/3", "2/3", 0.25], ["C", "2a", 0, 0, 0]], "relaxed_in": "r²SCAN", "starting_structure": "a calculated one from the Materials Project"}, "ground_state": {"method": "r²SCAN", "program": "dft", "energy_above_hull_meV_per_atom": 0, "magnetic_order": "antiferromagnetic"}, "notes_on_the_results": {"notes": ["The free electrons' plasma energy is 2.40 eV (2.8 across c and 1.3 along c). The plasmon is given for light polarised across c, where the crystal conducts best. That polarisation's ε₁ first rises through zero at 0.42 eV, but with an ε₂ of 30 that is too damped to count as a plasmon. The lowest zero that is sharp, or has little loss, is the plasmon at 13.54 eV.", "Up to 8 eV, the mean ε₂ of the transitions between bands has local peaks of 45 at 1.0 eV and 17 at 4.8 eV. For light polarised across c, the ε₂ of the transitions between bands is already over 1 at 0.3 eV, the lowest energy that is looked at, so no onset is given. A clear window, in which it stays under 1 just above the plasmon, is looked for only where the plasmon lies under 5 eV.", "Between 0.5 and 5 eV, a small sphere of it in water absorbs with its most prominent peak at 3.80 eV, where its cross-section for each volume is 30 μm² per μm³ and ε is 1.9 + 9.2i for the polarisation that absorbs most. By 5 eV that cross-section has risen further, to 38. The sphere's plasmon needs ε₁ near −3.5 and a small ε₂.", "From 1.36 eV to 1.61 eV, ε₁ is negative for one polarisation and positive for another, and that is the widest of several such stretches. But to count as hyperbolic it has to be larger in size than ε₂ in both, and no such range is 0.05 eV wide. Within that stretch it comes nearest at 1.53 eV, where ε is 2.8 + 16i across c and −3.9 + 27i along c."]}, "run_times": {"this_property": ["r²SCAN single point with independent-particle optics (8 atoms, 1,156 k-points, 52 empty bands, spin-polarised): 17 min on 4 vCPUs (AMD EPYC)."]}}